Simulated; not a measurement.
{"series": "A free film of tetragonal (P4₂/nmc) ZrO2 with (101) faces, 6 layers of cations thick, at its crystal's own lattice, bare, doped with 1 × (2 La for Zr and 1 O vacancy) in the cell", "what_changes": "the cell, in which a larger one dilutes the dopants", "about": "These values are gathered from the members' own records, and the series may have further members that aren't given here. A pair of members is compared in the methods that have both. The methods disagree on it if two put it in opposite orders, each by more than any stated margin, and it's otherwise too close to tell if one is within that margin. Signs are counted likewise. A percentage is null where the mean size is within the margin. Agreement between methods doesn't show that they're right.", "quantities": [{"quantity": "the segregation energy from the middle to the top layer, in eV for each atom of the first-named dopant", "methods_and_checks": ["Single points, in VASP unless another code is named, on r²SCAN+rVV10 structures that the learned potential PET-MAD searched, at 0 K with static nuclei. One-shot HSE06 is HSE06's energy and levels on r²SCAN+rVV10's orbitals, without self-consistency. Each member is in the lowest form that was found to keep its phase and its dopants' depth, and their sites in those needn't be alike. r²SCAN+rVV10's segregation energies, against 4 estimated from annealed surfaces (Y in ZrO2 and Al2O3, Ca in MgO and Mg in Al2O3): 143% off on average (our mark is 50%), and 3 are too large in size; 4 of 4 have the right sign. This missed our marks. Their trends across dopants, and the solution energies, are unchecked. A search with twice the effort, from another seed, found a lower form, by over 0.05 eV a cell, in 3 of 35 of the dopants' depths that keep their phase. The largest gain was 1.05 eV a cell, or 70% of their mean solution energy."], "members": [{"member": "1×1", "note": "Its record lists doubts. With the dopants in the middle, the bonds of a face's layer change by 0.38 Å, though the film passes our mark, so the values that count from it include that rearrangement.", "r²SCAN+rVV10": -1.068, "r²SCAN": -1.048, "PBEsol": -0.958, "LDA": -1.001, "one-shot HSE06": -1.056}, {"member": "1×2", "note": "Its record lists doubts.", "r²SCAN+rVV10": -1.722, "r²SCAN": -1.698, "PBEsol": -1.53, "LDA": -1.58, "one-shot HSE06": -1.681}], "agreement": {"margin": 0.03, "all methods": {"on_each_member's_sign": {"agree": 2, "disagree": 0}, "on_each_pair's_order": {"agree": 1, "disagree": 0}}, "r²SCAN against r²SCAN+rVV10": {"on_each_member's_sign": {"agree": 2, "disagree": 0}, "on_each_pair's_order": {"agree": 1, "disagree": 0}, "mean_difference": 0.022, "mean_absolute_difference_as_percent_of_the_mean_size": 1.6, "mean_absolute_difference_in_changes_between_members_as_percent_of_their_mean_size": 0.6}, "PBEsol against r²SCAN+rVV10": {"on_each_member's_sign": {"agree": 2, "disagree": 0}, "on_each_pair's_order": {"agree": 1, "disagree": 0}, "mean_difference": 0.151, "mean_absolute_difference_as_percent_of_the_mean_size": 10.8, "mean_absolute_difference_in_changes_between_members_as_percent_of_their_mean_size": 12.5}, "LDA against r²SCAN+rVV10": {"on_each_member's_sign": {"agree": 2, "disagree": 0}, "on_each_pair's_order": {"agree": 1, "disagree": 0}, "mean_difference": 0.105, "mean_absolute_difference_as_percent_of_the_mean_size": 7.5, "mean_absolute_difference_in_changes_between_members_as_percent_of_their_mean_size": 11.5}, "one-shot HSE06 against r²SCAN+rVV10": {"on_each_member's_sign": {"agree": 2, "disagree": 0}, "on_each_pair's_order": {"agree": 1, "disagree": 0}, "mean_difference": 0.0265, "mean_absolute_difference_as_percent_of_the_mean_size": 1.9, "mean_absolute_difference_in_changes_between_members_as_percent_of_their_mean_size": 4.4}}}, {"quantity": "the segregation energy from the middle to the second layer, in eV for each atom of the first-named dopant", "methods_and_checks": ["Single points, in VASP unless another code is named, on r²SCAN+rVV10 structures that the learned potential PET-MAD searched, at 0 K with static nuclei. One-shot HSE06 is HSE06's energy and levels on r²SCAN+rVV10's orbitals, without self-consistency. Each member is in the lowest form that was found to keep its phase and its dopants' depth, and their sites in those needn't be alike. r²SCAN+rVV10's segregation energies, against 4 estimated from annealed surfaces (Y in ZrO2 and Al2O3, Ca in MgO and Mg in Al2O3): 143% off on average (our mark is 50%), and 3 are too large in size; 4 of 4 have the right sign. This missed our marks. Their trends across dopants, and the solution energies, are unchecked. A search with twice the effort, from another seed, found a lower form, by over 0.05 eV a cell, in 3 of 35 of the dopants' depths that keep their phase. The largest gain was 1.05 eV a cell, or 70% of their mean solution energy."], "members": [{"member": "1×1", "note": "Its record lists doubts. With the dopants in the middle, the bonds of a face's layer change by 0.38 Å, though the film passes our mark, so the values that count from it include that rearrangement.", "r²SCAN+rVV10": -0.414, "r²SCAN": -0.417, "PBEsol": -0.382, "LDA": -0.367, "one-shot HSE06": -0.407}, {"member": "1×2", "note": "Its record lists doubts.", "r²SCAN+rVV10": -0.717, "r²SCAN": -0.728, "PBEsol": -0.646, "LDA": -0.613, "one-shot HSE06": -0.72}], "agreement": {"margin": 0.03, "all methods": {"on_each_member's_sign": {"agree": 2, "disagree": 0}, "on_each_pair's_order": {"agree": 1, "disagree": 0}}, "r²SCAN against r²SCAN+rVV10": {"on_each_member's_sign": {"agree": 2, "disagree": 0}, "on_each_pair's_order": {"agree": 1, "disagree": 0}, "mean_difference": -0.007, "mean_absolute_difference_as_percent_of_the_mean_size": 1.2, "mean_absolute_difference_in_changes_between_members_as_percent_of_their_mean_size": 2.6}, "PBEsol against r²SCAN+rVV10": {"on_each_member's_sign": {"agree": 2, "disagree": 0}, "on_each_pair's_order": {"agree": 1, "disagree": 0}, "mean_difference": 0.0515, "mean_absolute_difference_as_percent_of_the_mean_size": 9.1, "mean_absolute_difference_in_changes_between_members_as_percent_of_their_mean_size": 12.9}, "LDA against r²SCAN+rVV10": {"on_each_member's_sign": {"agree": 2, "disagree": 0}, "on_each_pair's_order": {"agree": 1, "disagree": 0}, "mean_difference": 0.0755, "mean_absolute_difference_as_percent_of_the_mean_size": 13.4, "mean_absolute_difference_in_changes_between_members_as_percent_of_their_mean_size": 18.8}, "one-shot HSE06 against r²SCAN+rVV10": {"on_each_member's_sign": {"agree": 2, "disagree": 0}, "on_each_pair's_order": {"agree": 1, "disagree": 0}, "mean_difference": 0.002, "mean_absolute_difference_as_percent_of_the_mean_size": 0.9, "mean_absolute_difference_in_changes_between_members_as_percent_of_their_mean_size": 3.3}}}, {"quantity": "the segregation energy from the second to the top layer, in eV for each atom of the first-named dopant", "methods_and_checks": ["Single points, in VASP unless another code is named, on r²SCAN+rVV10 structures that the learned potential PET-MAD searched, at 0 K with static nuclei. One-shot HSE06 is HSE06's energy and levels on r²SCAN+rVV10's orbitals, without self-consistency. Each member is in the lowest form that was found to keep its phase and its dopants' depth, and their sites in those needn't be alike. r²SCAN+rVV10's segregation energies, against 4 estimated from annealed surfaces (Y in ZrO2 and Al2O3, Ca in MgO and Mg in Al2O3): 143% off on average (our mark is 50%), and 3 are too large in size; 4 of 4 have the right sign. This missed our marks. Their trends across dopants, and the solution energies, are unchecked. A search with twice the effort, from another seed, found a lower form, by over 0.05 eV a cell, in 3 of 35 of the dopants' depths that keep their phase. The largest gain was 1.05 eV a cell, or 70% of their mean solution energy."], "members": [{"member": "1×1", "note": "Its record lists doubts. With the dopants in the middle, the bonds of a face's layer change by 0.38 Å, though the film passes our mark, so the values that count from it include that rearrangement.", "r²SCAN+rVV10": -0.654, "r²SCAN": -0.631, "PBEsol": -0.576, "LDA": -0.634, "one-shot HSE06": -0.649}, {"member": "1×2", "note": "Its record lists doubts.", "r²SCAN+rVV10": -1.005, "r²SCAN": -0.97, "PBEsol": -0.884, "LDA": -0.967, "one-shot HSE06": -0.961}], "agreement": {"margin": 0.03, "all methods": {"on_each_member's_sign": {"agree": 2, "disagree": 0}, "on_each_pair's_order": {"agree": 1, "disagree": 0}}, "r²SCAN against r²SCAN+rVV10": {"on_each_member's_sign": {"agree": 2, "disagree": 0}, "on_each_pair's_order": {"agree": 1, "disagree": 0}, "mean_difference": 0.029, "mean_absolute_difference_as_percent_of_the_mean_size": 3.5, "mean_absolute_difference_in_changes_between_members_as_percent_of_their_mean_size": 3.4}, "PBEsol against r²SCAN+rVV10": {"on_each_member's_sign": {"agree": 2, "disagree": 0}, "on_each_pair's_order": {"agree": 1, "disagree": 0}, "mean_difference": 0.0995, "mean_absolute_difference_as_percent_of_the_mean_size": 12.0, "mean_absolute_difference_in_changes_between_members_as_percent_of_their_mean_size": 12.3}, "LDA against r²SCAN+rVV10": {"on_each_member's_sign": {"agree": 2, "disagree": 0}, "on_each_pair's_order": {"agree": 1, "disagree": 0}, "mean_difference": 0.029, "mean_absolute_difference_as_percent_of_the_mean_size": 3.5, "mean_absolute_difference_in_changes_between_members_as_percent_of_their_mean_size": 5.1}, "one-shot HSE06 against r²SCAN+rVV10": {"on_each_member's_sign": {"agree": 2, "disagree": 0}, "on_each_pair's_order": {"agree": 1, "disagree": 0}, "mean_difference": 0.0245, "mean_absolute_difference_as_percent_of_the_mean_size": 3.0, "mean_absolute_difference_in_changes_between_members_as_percent_of_their_mean_size": 11.1}}}, {"quantity": "the solution energy in the middle, against the dopants' and the host's own compounds, in eV for each atom of the first-named dopant", "methods_and_checks": ["Single points, in VASP unless another code is named, on r²SCAN+rVV10 structures that the learned potential PET-MAD searched, at 0 K with static nuclei. One-shot HSE06 is HSE06's energy and levels on r²SCAN+rVV10's orbitals, without self-consistency. Each member is in the lowest form that was found to keep its phase and its dopants' depth, and their sites in those needn't be alike. r²SCAN+rVV10's segregation energies, against 4 estimated from annealed surfaces (Y in ZrO2 and Al2O3, Ca in MgO and Mg in Al2O3): 143% off on average (our mark is 50%), and 3 are too large in size; 4 of 4 have the right sign. This missed our marks. Their trends across dopants, and the solution energies, are unchecked. A search with twice the effort, from another seed, found a lower form, by over 0.05 eV a cell, in 3 of 35 of the dopants' depths that keep their phase. The largest gain was 1.05 eV a cell, or 70% of their mean solution energy."], "members": [{"member": "1×1", "note": "Its record lists doubts. With the dopants in the middle, the bonds of a face's layer change by 0.38 Å, though the film passes our mark, so the values that count from it include that rearrangement.", "r²SCAN+rVV10": 0.147, "r²SCAN": 0.112, "PBEsol": -0.023, "LDA": -0.051, "one-shot HSE06": -0.01}, {"member": "1×2", "note": "Its record lists doubts.", "r²SCAN+rVV10": 0.381, "r²SCAN": 0.333, "PBEsol": 0.189, "LDA": 0.211, "one-shot HSE06": 0.223}], "agreement": {"margin": 0.03, "all methods": {"on_each_member's_sign": {"agree": 1, "disagree": 1}, "on_each_pair's_order": {"agree": 1, "disagree": 0}}, "r²SCAN against r²SCAN+rVV10": {"on_each_member's_sign": {"agree": 2, "disagree": 0}, "on_each_pair's_order": {"agree": 1, "disagree": 0}, "mean_difference": -0.0415, "mean_absolute_difference_as_percent_of_the_mean_size": 15.7, "mean_absolute_difference_in_changes_between_members_as_percent_of_their_mean_size": 5.6}, "PBEsol against r²SCAN+rVV10": {"on_each_member's_sign": {"agree": 1, "disagree": 0, "too_close_to_tell": 1}, "on_each_pair's_order": {"agree": 1, "disagree": 0}, "mean_difference": -0.181, "mean_absolute_difference_as_percent_of_the_mean_size": 68.6, "mean_absolute_difference_in_changes_between_members_as_percent_of_their_mean_size": 9.4}, "LDA against r²SCAN+rVV10": {"on_each_member's_sign": {"agree": 1, "disagree": 1}, "on_each_pair's_order": {"agree": 1, "disagree": 0}, "mean_difference": -0.184, "mean_absolute_difference_as_percent_of_the_mean_size": 69.7, "mean_absolute_difference_in_changes_between_members_as_percent_of_their_mean_size": 12.0}, "one-shot HSE06 against r²SCAN+rVV10": {"on_each_member's_sign": {"agree": 1, "disagree": 0, "too_close_to_tell": 1}, "on_each_pair's_order": {"agree": 1, "disagree": 0}, "mean_difference": -0.158, "mean_absolute_difference_as_percent_of_the_mean_size": 59.7, "mean_absolute_difference_in_changes_between_members_as_percent_of_their_mean_size": 0.4}}}, {"quantity": "the solution energy in the top layer, against the dopants' and the host's own compounds, in eV for each atom of the first-named dopant", "methods_and_checks": ["Single points, in VASP unless another code is named, on r²SCAN+rVV10 structures that the learned potential PET-MAD searched, at 0 K with static nuclei. One-shot HSE06 is HSE06's energy and levels on r²SCAN+rVV10's orbitals, without self-consistency. Each member is in the lowest form that was found to keep its phase and its dopants' depth, and their sites in those needn't be alike. r²SCAN+rVV10's segregation energies, against 4 estimated from annealed surfaces (Y in ZrO2 and Al2O3, Ca in MgO and Mg in Al2O3): 143% off on average (our mark is 50%), and 3 are too large in size; 4 of 4 have the right sign. This missed our marks. Their trends across dopants, and the solution energies, are unchecked. A search with twice the effort, from another seed, found a lower form, by over 0.05 eV a cell, in 3 of 35 of the dopants' depths that keep their phase. The largest gain was 1.05 eV a cell, or 70% of their mean solution energy."], "members": [{"member": "1×1", "note": "Its record lists doubts. With the dopants in the middle, the bonds of a face's layer change by 0.38 Å, though the film passes our mark, so the values that count from it include that rearrangement.", "r²SCAN+rVV10": -0.921, "r²SCAN": -0.936, "PBEsol": -0.981, "LDA": -1.052, "one-shot HSE06": -1.067}, {"member": "1×2", "note": "Its record lists doubts.", "r²SCAN+rVV10": -1.341, "r²SCAN": -1.365, "PBEsol": -1.341, "LDA": -1.369, "one-shot HSE06": -1.457}], "agreement": {"margin": 0.03, "all methods": {"on_each_member's_sign": {"agree": 2, "disagree": 0}, "on_each_pair's_order": {"agree": 1, "disagree": 0}}, "r²SCAN against r²SCAN+rVV10": {"on_each_member's_sign": {"agree": 2, "disagree": 0}, "on_each_pair's_order": {"agree": 1, "disagree": 0}, "mean_difference": -0.0195, "mean_absolute_difference_as_percent_of_the_mean_size": 1.7, "mean_absolute_difference_in_changes_between_members_as_percent_of_their_mean_size": 2.1}, "PBEsol against r²SCAN+rVV10": {"on_each_member's_sign": {"agree": 2, "disagree": 0}, "on_each_pair's_order": {"agree": 1, "disagree": 0}, "mean_difference": -0.03, "mean_absolute_difference_as_percent_of_the_mean_size": 2.7, "mean_absolute_difference_in_changes_between_members_as_percent_of_their_mean_size": 14.3}, "LDA against r²SCAN+rVV10": {"on_each_member's_sign": {"agree": 2, "disagree": 0}, "on_each_pair's_order": {"agree": 1, "disagree": 0}, "mean_difference": -0.0795, "mean_absolute_difference_as_percent_of_the_mean_size": 7.0, "mean_absolute_difference_in_changes_between_members_as_percent_of_their_mean_size": 24.5}, "one-shot HSE06 against r²SCAN+rVV10": {"on_each_member's_sign": {"agree": 2, "disagree": 0}, "on_each_pair's_order": {"agree": 1, "disagree": 0}, "mean_difference": -0.131, "mean_absolute_difference_as_percent_of_the_mean_size": 11.6, "mean_absolute_difference_in_changes_between_members_as_percent_of_their_mean_size": 7.1}}}, {"quantity": "the change in the top's vacuum level over the bottom's, with the dopants in the top layer, in eV", "methods_and_checks": ["Single points, in VASP unless another code is named, on r²SCAN+rVV10 structures that the learned potential PET-MAD searched, at 0 K with static nuclei. One-shot HSE06 is HSE06's energy and levels on r²SCAN+rVV10's orbitals, without self-consistency. Each member is in the lowest form that was found to keep its phase and its dopants' depth, and their sites in those needn't be alike. It hasn't been checked against measurements. A search with twice the effort, from another seed, found a lower form, by over 0.05 eV a cell, in 3 of 35 of the dopants' depths that keep their phase. The largest gain was 1.05 eV a cell, or 70% of their mean solution energy. A doped film often has several nearly tied forms, and which is lowest can change the vacuum's step by 1 eV, or as much as its whole size."], "members": [{"member": "1×1", "note": "Its record lists doubts. With the dopants in the middle, the bonds of a face's layer change by 0.38 Å, though the film passes our mark, so the values that count from it include that rearrangement.", "r²SCAN+rVV10": -0.43, "r²SCAN": -0.43, "PBEsol": -0.44, "LDA": -0.44}, {"member": "1×2", "note": "Its record lists doubts.", "r²SCAN+rVV10": -0.67, "r²SCAN": -0.67, "PBEsol": -0.64, "LDA": -0.65}], "agreement": {"margin": 0.05, "all methods": {"on_each_member's_sign": {"agree": 2, "disagree": 0}, "on_each_pair's_order": {"agree": 1, "disagree": 0}}, "r²SCAN against r²SCAN+rVV10": {"on_each_member's_sign": {"agree": 2, "disagree": 0}, "on_each_pair's_order": {"agree": 1, "disagree": 0}, "mean_difference": 0.0, "mean_absolute_difference_as_percent_of_the_mean_size": 0.0, "mean_absolute_difference_in_changes_between_members_as_percent_of_their_mean_size": 0.0}, "PBEsol against r²SCAN+rVV10": {"on_each_member's_sign": {"agree": 2, "disagree": 0}, "on_each_pair's_order": {"agree": 1, "disagree": 0}, "mean_difference": 0.01, "mean_absolute_difference_as_percent_of_the_mean_size": 3.6, "mean_absolute_difference_in_changes_between_members_as_percent_of_their_mean_size": 16.7}, "LDA against r²SCAN+rVV10": {"on_each_member's_sign": {"agree": 2, "disagree": 0}, "on_each_pair's_order": {"agree": 1, "disagree": 0}, "mean_difference": 0.005, "mean_absolute_difference_as_percent_of_the_mean_size": 2.7, "mean_absolute_difference_in_changes_between_members_as_percent_of_their_mean_size": 12.5}}}]}